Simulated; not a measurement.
{"film": "amorphous GeSe", "guest": "Cr", "method": "Plane-wave PAW DFT in our DFT code, at Γ, in fixed periodic cells with one added atom of the guest. Many starts were proposed by a learned potential, and r²SCAN found every structure here, with a cutoff of 330 eV, coarse grids and a held total spin. Energies are single points at those structures, with a free spin and the program's search for lower electronic states, in r²SCAN, r²SCAN+rVV10 and PBEsol at 570 eV, and in HSE06 and DD-PBE0 at 510 eV. (The cutoffs are smooth, and the program's warnings quote their upper ends, 10% higher.) Another method may prefer another site, spin or path than r²SCAN's. DD-PBE0 is PBE0 with 1/ε∞ of exact exchange, here 0.11. A full shell with a wide gap was tested for a magnetic state only in r²SCAN. There is no spin–orbit coupling, and no thermal or zero-point term. A cell's highest filled and lowest empty Kohn–Sham levels are given where they lie at the guest, shifted for its images, which can put them outside the gap.", "cells": "The film is modelled by 6 periodic cells, with no surface, which were chosen from 10 for a low energy and a wide gap. First a learned NEP potential quenched them from the melt at a median rate of about 0.5 K/ps under 0.3 GPa, and the learned PET-MAD-S 1.6 annealed those. r²SCAN, in an earlier build of our DFT code, then aged each by keeping whichever of over 100 local disturbances lowered it, and r²SCAN+rVV10 relaxed it to zero stress. This record uses 2 of them.", "check_against_measurements": "We found no measured energy of solution or charge level to check these against. In As₂Se₃, cells with Cu, Ag or Au are stablest at −1 at mid-gap, while tracers of all three drift as about +1 in the real glass. In HSE06, +1 lies under 0.1 eV higher (4% of the gap or less). The guest's Bader charge is nearly the same at both, so the glass holds the two further electrons. Ten ions' bonds in silica, two silicate glasses and As₂Se₃ were a mean of 3.7% from those in X-ray absorption, and mostly too long, which missed our mark of 3%. The measured ions have compensating charges nearby, which these lack, and six are in a glass of another composition.", "known_errors": "Cells scatter by a median 0.14 eV, and in 10 trials another seed's first search moved the stablest energy by a mean of 0.15 eV (each about 6% of a typical one), and at worst by 0.65 eV. In cells four times as large, 9 energies at charge +1 moved by a mean of 0.02 eV (about 1%), 16 at +2 by 0.10 eV (2%), and 10 at higher charges by 0.25 eV (5%), and at worst by 0.53 eV. About a tenth of charged sites have a potential that is centred away from the guest, and can be further off. VASP's r²SCAN, at the same structures, differed from 21 energies of solution by a mean of 0.04 eV (1.5%). A search twice as hard found a site over 0.1 eV lower for 16 of 81 charges, and ended that much higher for 3. Real films have rarer and deeper sites, and other defects, than a few small cells do, and their density may differ.", "film_alone": {"atoms_in_a_cell": {"Ge": 52, "Se": 52}, "density_g_per_cm3": 4.72, "r²SCAN_permittivity_at_Γ_as_a_median_of_three_cells": {"static": 15.19, "optical": 8.98}, "gap_at_Γ_eV": {"r²SCAN": 0.98, "r²SCAN+rVV10": 0.97, "PBEsol": 0.78, "HSE06": 1.33, "DD-PBE0": 1.3}}, "definitions": "An energy of solution is that of moving one atom from its own crystal (antiferromagnetic bcc Cr, relaxed in each semilocal method on a dense mesh), or from the vacuum, to the lowest site found in a cell. Any electrons go to or from the middle of that method's gap. A real contact sets another Fermi level, and each eV higher adds the charge × 1 eV, so a negative energy needn't mean that the metal dissolves. A charge is the whole cell's, and needn't be the guest's oxidation state. Its images are corrected by Kumagai and Oba's scheme. Charges from 0 to +4 were tried. A learned potential relaxed over 100 starts in a cell, in its voids and its bonds, and at each charge r²SCAN relaxed the lowest few and some others. The guest replaces no atom, so a slow reaction with the film could end lower. A charge has values only if r²SCAN leaves no loose electron, hole or spin in the film in at least half of the cells, though the film's own bonds may take up or give a pair of electrons. A level under 0 or over the gap lies in a band. Two of the film's atoms count as bonded up to 0.33 Å over their covalent radii's sum, unless both are Si, Ge, B or P and they share two or more N, O or C neighbours. A bond is listed as broken or made only if their distance also changes by over 0.5 Å, and a metal's contacts with metals, Si or Ge aren't listed.", "stablest_charge_at_mid-gap": {"r²SCAN": "+1", "r²SCAN+rVV10": "+1", "PBEsol": "+1", "HSE06": "0", "DD-PBE0": "+1"}, "its_mean_energy_of_solution_eV": {"from_its_crystal": {"r²SCAN": -0.53, "r²SCAN+rVV10": -0.56, "PBEsol": -0.03}, "from_the_free_atom": {"r²SCAN": -4.01, "r²SCAN+rVV10": -4.31, "PBEsol": -4.78, "HSE06": -3.61, "DD-PBE0": -3.81}}, "references'_moments_μB": {"the_free_atom": 6.0, "an_atom_of_its_crystal": {"r²SCAN": 2.4, "r²SCAN+rVV10": 2.4, "PBEsol": 0.0}}, "mean_charge_levels_over_the_valence_edge_eV": {"r²SCAN": {"+3/+1": 0.1, "+1/0": 0.52}, "r²SCAN+rVV10": {"+3/+1": 0.1, "+1/0": 0.51}, "PBEsol": {"+3/+1": 0.08, "+1/0": 0.51}, "HSE06": {"+3/+2": 0.26, "+2/+1": 0.36, "+1/0": 0.48}, "DD-PBE0": {"+3/+1": 0.29, "+1/0": 0.67}}, "methods_agree_on": {"the_stablest_charge": false, "the_sign_from_its_crystal": true, "the_sign_from_the_free_atom": true}, "by_charge": {"0": {"mean_from_its_crystal_eV": {"r²SCAN": -0.49, "r²SCAN+rVV10": -0.54, "PBEsol": 0.08}, "mean_from_the_free_atom_eV": {"r²SCAN": -3.98, "r²SCAN+rVV10": -4.28, "PBEsol": -4.66, "HSE06": -3.61, "DD-PBE0": -3.79}, "r²SCAN_lowest_sites": {"cell 1": {"from_its_crystal_eV": -0.52, "the_same_in_VASP_6.6.1_eV": -0.52, "film's_bonds_changed": {"broken": {"Ge–Se": 2}, "made": {"Ge–Se": 3}}, "neighbours_Å": "Se 2.54, Se 2.57, Se 2.59, Ge 2.60, Se 2.67, Se 2.88", "guest's_Bader_charge_e": 1.08, "cell's_moment_μB": 4.0, "guest's_Hirshfeld_moment_μB": 3.58, "highest_filled_level": {"over_the_film's_valence_edge_eV": 0.36, "share_on_the_guest": 0.45}, "atoms_within_3.6_Å_of_the_guest_xyz": "Se -1.26 0.54 2.14; Se 1.70 -0.65 -1.82; Se -1.79 -1.76 -0.65; Ge 1.39 1.94 1.03; Se -0.47 1.79 -1.93; Se 1.84 -1.49 1.63; Ge -3.17 -0.63 1.07; Ge 2.48 -2.45 -0.47"}, "cell 2": {"from_its_crystal_eV": -0.47, "film's_bonds_changed": {"broken": {"Ge–Se": 2}, "made": {"Ge–Se": 1}}, "neighbours_Å": "Ge 2.54, Se 2.57, Se 2.60, Se 2.64, Se 2.65", "guest's_Bader_charge_e": 1.01, "cell's_moment_μB": 4.0, "guest's_Hirshfeld_moment_μB": 3.65, "highest_filled_level": {"over_the_film's_valence_edge_eV": 0.17, "share_on_the_guest": 0.41}, "atoms_within_3.6_Å_of_the_guest_xyz": "Ge -1.40 1.58 -1.40; Se 1.64 -1.35 1.44; Se -1.58 0.72 1.94; Se 1.79 1.91 0.32; Se 1.05 -1.54 -1.89; Ge 0.79 -3.15 0.03; Ge -1.76 -2.81 0.28; Ge 3.56 -0.25 0.13"}}}, "+1": {"mean_from_its_crystal_eV": {"r²SCAN": -0.53, "r²SCAN+rVV10": -0.56, "PBEsol": -0.03}, "mean_from_the_free_atom_eV": {"r²SCAN": -4.01, "r²SCAN+rVV10": -4.31, "PBEsol": -4.78, "HSE06": -3.42, "DD-PBE0": -3.81}, "r²SCAN_lowest_sites": {"cell 1": {"from_its_crystal_eV": -0.58, "the_same_in_VASP_6.6.1_eV": -0.58, "charge_correction_in_that_eV": 0.13, "film's_bonds_changed": {"broken": {"Ge–Se": 12, "Ge–Ge": 2}, "made": {"Ge–Ge": 1, "Ge–Se": 11}}, "neighbours_Å": "Se 2.50, Ge 2.50, Se 2.52, Se 2.55, Se 2.58, Ge 2.60", "guest's_Bader_charge_e": 1.1, "cell's_moment_μB": 3.0, "guest's_Hirshfeld_moment_μB": 2.95, "atoms_within_3.6_Å_of_the_guest_xyz": "Se -1.59 1.90 -0.34; Ge 0.67 -2.10 1.18; Se 0.61 -0.71 -2.35; Se 2.39 0.90 0.16; Se -2.20 -1.36 -0.05; Ge 0.04 1.10 2.35; Ge 2.50 0.67 -2.21; Ge -3.28 0.43 -1.25"}, "cell 2": {"from_its_crystal_eV": -0.47, "charge_correction_in_that_eV": 0.08, "film's_bonds_changed": {"broken": {"Ge–Se": 2}, "made": {"Ge–Se": 1}}, "neighbours_Å": "Se 2.43, Se 2.48, Ge 2.52, Ge 2.53, Se 2.59, Se 2.63, Ge 3.19", "guest's_Bader_charge_e": 1.09, "cell's_moment_μB": 3.0, "guest's_Hirshfeld_moment_μB": 2.97, "atoms_within_3.6_Å_of_the_guest_xyz": "Se -0.91 1.82 1.33; Se -0.15 1.27 -2.12; Ge -2.32 -0.78 -0.60; Ge -0.27 -0.24 2.51; Se 2.38 0.83 0.60; Se 0.96 -2.32 -0.77; Ge 2.86 -0.83 -1.14; Ge 1.99 0.69 -2.91"}}}, "+2": {"mean_from_its_crystal_eV": {"r²SCAN": 0.01, "r²SCAN+rVV10": -0.03, "PBEsol": 0.4}, "mean_from_the_free_atom_eV": {"r²SCAN": -3.48, "r²SCAN+rVV10": -3.78, "PBEsol": -4.35, "HSE06": -3.11, "DD-PBE0": -3.41}, "r²SCAN_lowest_sites": {"cell 1": {"from_its_crystal_eV": 0.0, "the_same_in_VASP_6.6.1_eV": 0.01, "charge_correction_in_that_eV": 0.28, "film's_bonds_changed": {"broken": {"Ge–Se": 10, "Ge–Ge": 2}, "made": {"Ge–Se": 11}}, "neighbours_Å": "Se 2.52, Ge 2.53, Se 2.55, Se 2.57, Ge 2.60, Se 2.73", "guest's_Bader_charge_e": 1.05, "cell's_moment_μB": 4.0, "guest's_Hirshfeld_moment_μB": 3.36, "atoms_within_3.6_Å_of_the_guest_xyz": "Se 0.55 -0.70 -2.36; Ge 0.51 -2.15 1.24; Se 2.38 0.89 0.23; Se -1.74 1.86 -0.33; Ge 0.00 1.02 2.39; Se -2.32 -1.45 -0.11; Ge 2.43 0.67 -2.14"}, "cell 2": {"from_its_crystal_eV": 0.01, "charge_correction_in_that_eV": 0.32, "film's_bonds_changed": {"broken": {"Ge–Ge": 1, "Ge–Se": 4}, "made": {"Ge–Se": 5}}, "neighbours_Å": "Se 2.47, Ge 2.50, Se 2.53, Se 2.54, Se 2.68, Ge 3.08", "guest's_Bader_charge_e": 1.02, "cell's_moment_μB": 4.0, "guest's_Hirshfeld_moment_μB": 3.53, "atoms_within_3.6_Å_of_the_guest_xyz": "Se 0.93 2.11 -0.90; Ge -0.15 -1.08 -2.25; Se -0.07 -2.41 0.78; Se 0.56 0.72 2.37; Se -2.66 0.29 0.17; Ge 2.49 -0.68 1.69; Ge -0.83 -1.26 2.87"}}}, "+3": {"mean_from_its_crystal_eV": {"r²SCAN": 0.25, "r²SCAN+rVV10": 0.21, "PBEsol": 0.6}, "mean_from_the_free_atom_eV": {"r²SCAN": -3.24, "r²SCAN+rVV10": -3.53, "PBEsol": -4.15, "HSE06": -2.7, "DD-PBE0": -3.09}, "r²SCAN_lowest_sites": {"cell 1": {"from_its_crystal_eV": 0.03, "the_same_in_VASP_6.6.1_eV": 0.05, "charge_correction_in_that_eV": 0.63, "film's_bonds_changed": {"broken": {"Ge–Se": 10, "Ge–Ge": 2}, "made": {"Ge–Se": 10}}, "neighbours_Å": "Se 2.50, Ge 2.50, Se 2.53, Se 2.56, Se 2.58, Ge 2.60", "guest's_Bader_charge_e": 1.11, "cell's_moment_μB": 3.0, "guest's_Hirshfeld_moment_μB": 2.96, "atoms_within_3.6_Å_of_the_guest_xyz": "Se -1.55 1.93 -0.33; Ge 0.66 -2.11 1.18; Se 0.59 -0.66 -2.37; Se 2.37 0.94 0.21; Se -2.21 -1.33 -0.07; Ge 0.04 1.07 2.37; Ge 2.48 0.71 -2.16; Ge -3.26 0.49 -1.25"}, "cell 2": {"from_its_crystal_eV": 0.47, "charge_correction_in_that_eV": 0.57, "film's_bonds_changed": {"broken": {"Ge–Se": 2, "Ge–Ge": 1}, "made": {"Ge–Se": 3}}, "neighbours_Å": "Ge 2.48, Se 2.49, Se 2.51, Se 2.53, Ge 2.65, Ge 2.80", "guest's_Bader_charge_e": 1.06, "cell's_moment_μB": 3.0, "guest's_Hirshfeld_moment_μB": 3.08, "atoms_within_3.6_Å_of_the_guest_xyz": "Ge -0.15 1.68 -1.82; Se -1.83 -1.25 -1.14; Se 0.04 -1.58 1.95; Se -1.40 1.68 1.28; Ge 1.35 -1.08 -2.00; Ge 2.11 1.48 1.10"}}}}, "charges_with_no_value": {"+4": "In r²SCAN a hole lies in the film, or in a new bond between its anions, in most or all of the cells."}, "doubts": ["Some of these results are doubtful; see the notes after them."], "notes_on_the_results": {"doubts": ["No lower charge than the stablest was tried."]}, "run_times": ["relaxations with a learned potential, and not DFT, 20 runs (105 atoms): 3 to 15 s each on one shared H100.", "relaxations at each charge, in r²SCAN at the searches' cutoff, in our DFT code, 2 runs (105 atoms): 388 to 394 s each on one H100.", "single points in r²SCAN, then r²SCAN+rVV10, then PBEsol, with the search for lower states, in our DFT code, 10 runs (104 to 105 atoms): 242 to 1,264 s each on 8 vCPUs (AMD EPYC, AMD EPYC 9755).", "single points in HSE06, then DD-PBE0, with the search for lower states, in our DFT code, 2 runs (104 atoms): 42 to 49 s each on one H200.", "relaxations of the film with the guest taken out, in r²SCAN at the searches' cutoff, in our DFT code, 2 runs (104 atoms): 1,340 to 1,682 s each on 4 vCPUs (AMD EPYC 9755).", "single points in r²SCAN, with the search for lower states, in our DFT code, 2 runs (104 atoms): 710 to 761 s each on 8 vCPUs (AMD EPYC 9755).", "single points in HSE06, then DD-PBE0, with the search for lower states, in our DFT code, 8 runs (105 atoms): 43 to 63 s each on one H100.", "the free atom in r²SCAN, in our DFT code (1 atoms): 26 s on 8 vCPUs (AMD EPYC).", "the free atom in r²SCAN+rVV10, in our DFT code (1 atoms): 35 s on 8 vCPUs (AMD EPYC).", "the free atom in PBEsol, in our DFT code (1 atoms): 19 s on 8 vCPUs (AMD EPYC).", "the free atom in HSE06, in our DFT code (1 atoms): 29 s on 8 vCPUs (AMD EPYC).", "the free atom in DD-PBE0, in our DFT code (1 atoms): 47 s on 8 vCPUs (AMD EPYC 9755).", "the guest's own crystal, relaxed in r²SCAN, in our DFT code (2 atoms): 11 s on 8 vCPUs (AMD EPYC).", "the guest's own crystal, relaxed in r²SCAN+rVV10, in our DFT code (2 atoms): 11 s on 8 vCPUs (AMD EPYC).", "the guest's own crystal, relaxed in PBEsol, in our DFT code (2 atoms): 16 s on 8 vCPUs (AMD EPYC)."]}